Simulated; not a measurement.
{"fragment": "CpH", "formula": "C5H6", "abbreviations": {"CpH": "cyclopentadiene, C5H6"}, "face": "RhAl(110)", "about": "Part of a network of reactions for the thermal atomic layer deposition of RhAl on itself. The slab was cut from the crystal at rev-vdW-DF2's lattice (a = 2.990 Å), and is 6.4 Å thick, with its lowest 50% of atoms held and Al and Rh outermost. In rev-vdW-DF2 it had the lowest surface energy of 8 endings of 5 low-index faces that aren't polar, each in its smallest cell, at chemical potentials midway between those of the film's equilibria with its two neighbouring solids. In rev-vdW-DF2's tests of this slab with Cl, CO and an adatom, a finer k-mesh than the energies' moved an energy of adsorption by up to 0.04 eV (2.3%), a wider cell (where the site was the same) by 0.009 eV (0.5%), and more held layers by 0.06 eV (3.7%), where the percentages are of those energies' mean size.", "method": "Plane-wave PAW DFT. rev-vdW-DF2 made the structures and vibrations, from starts that learned potentials proposed, and r²SCAN+rVV10, optB88-vdW and RPBE are single points on those structures. optB88-vdW is close kin to rev-vdW-DF2, so their agreement shows little, and RPBE has no dispersion, so it binds large fragments too weakly. A star marks what is adsorbed. Each fragment is alone in its cell on a clean face, where a film that grows is crowded and rough. Energies are electronic, with no zero-point energy unless they say so. The slab is Al32Rh32, with its lowest 32 atoms held, in a cell of 1.01 nm² by 22.5 Å, with a dipole correction. Its k-mesh is 2×2 shifted for structures and 3×3 for energies, which are extrapolated from a Gaussian smearing of 0.2 eV. Each energy had a search for lower electronic states. rev-vdW-DF2's also tested for a magnet, and the other methods have spin only where it found one. Free molecules and solids were relaxed in rev-vdW-DF2 too, in cells and meshes of their own, and each method has one cutoff for them and the slab. Atoms count as bonded within 1.22 times the sum of their covalent radii plus 0.1 Å, and hollows of different stacking aren't told apart. Wavenumbers are with the slab held still, so by the reduced mass the stretch of a bond to one of its atoms is too low, by up to about half where that atom is much the lighter.", "search": "The learned potential PET-MAD relaxed 112 starts, which were made by docking it at random sites. It then tried 96 changes to the lowest. Another learned potential relaxed 144 more starts. DFT relaxed 3 of the proposed structures.", "known_errors": ["Against 9 binding energies of H, O and small molecules on Ru, Rh and Ir, derived from measurements, the mean absolute error was 0.33 eV (29% of the mean size) in rev-vdW-DF2, 0.49 (43%) in r²SCAN+rVV10, 0.33 (29%) in optB88-vdW and 0.29 (25%) in RPBE. In rev-vdW-DF2, all of them were too strong. RPBE's error is mostly that of NH₃ and two alkanes, which it binds too weakly or not at all. In rev-vdW-DF2, 7 differences between them of over 0.2 eV (0.61 on average) were 25% off, and 100% had the right sign. So rev-vdW-DF2 missed our pass mark (0.2 eV and 25%, with differences under 50% off and 85% right in sign). Trends between faces are barely tested. No measured case had a halogen, a precursor or a large ligand, or was on Mo or a compound.", "A random 75 early fragments were searched again, about three times as hard and from another seed. In rev-vdW-DF2 that found a state over 0.1 eV lower (3% of a mean formation energy) in 6 of them, by at most 0.8 eV. The larger ones among them had had about 50 to 65 starts on PET-MAD, where later ones have 112."], "first_starts_that_became_something_else_on_PET-MAD": {"cyclo[CCHCH2CHCH]* + H*": 1}, "adsorption_energy_eV": {"reaction": "CpH(g) → CpH*", "rev-vdW-DF2": -1.68, "r²SCAN+rVV10": -1.94, "optB88-vdW": -1.51, "RPBE": -0.42, "range": "1.52 eV, 110% of their mean size (0.43 eV without RPBE)", "signs": "agree"}, "formation_energy_eV": {"reaction": "5 CH4(g) → CpH* + 7 H2(g)", "rev-vdW-DF2": 4.32, "r²SCAN+rVV10": 4.82, "optB88-vdW": 4.46, "RPBE": 6.08, "range": "1.76 eV, 36% of their mean size (0.50 eV without RPBE)", "signs": "agree"}, "desorption": {"about": "Whole, by detailed balance with an ideal gas, assuming that every collision sticks with no barrier, on 15 sites a nm². It may react sooner. The adsorbate's atoms vibrate harmonically on a rigid slab, with imaginary modes and those under 50 cm⁻¹ raised to that, which understates the entropy of what is loosely bound.", "°C": [200, 300, 400], "rev-vdW-DF2_zero_point_change_on_adsorbing_eV": 0.04, "free_energy_of_adsorption_at_10_Pa_eV": {"rev-vdW-DF2": [-0.29, -0.01, 0.27], "r²SCAN+rVV10": [-0.55, -0.27, 0.01], "optB88-vdW": [-0.12, 0.16, 0.44]}, "log10_rate_constant_per_s": {"rev-vdW-DF2": [0.9, 3.9, 6.0], "r²SCAN+rVV10": [-1.8, 1.6, 4.0], "optB88-vdW": [2.7, 5.4, 7.2], "range": [4.5, 3.8, 3.2]}, "unbound_at_this_structure_or_too_weakly_bound_for_a_rate_in": ["RPBE"]}, "in_rev-vdW-DF2": {"bonded": "C to 1 Rh (×4)", "bonds_to_the_slab_Å": {"C1–Rh(s)": [2.25], "C3–Rh(s)": [2.25], "C5–Rh(s)": [2.25], "C10–Rh(s)": [2.25]}, "own_bonds_Å": {"C1–C3": 1.5, "C3–C5": 1.43, "C5–C7": 1.52, "C1–C10": 1.43, "C7–C10": 1.52}, "bader_charge_e": -0.36, "bader_charges_e": {"C1": -0.17, "C3": -0.16, "C5": -0.12, "C7": 0.0, "C10": -0.12}, "work_function_eV": {"clean": 5.05, "with_it": 4.16}, "d_band_centre_of_the_bonded_atoms_when_clean_eV": -1.61, "largest_move_of_a_slab_atom_Å": 0.2, "wavenumbers_cm-1": "104 118 133 241 318 321 446 567 722 735 801 814 860 891 908 951 951 960 1041 1050 1089 1214 1235 1285 1321 1375 1440 2844 2875 3066 3073 3086 3089", "poses_and_their_eV_above_it_on_the_structures_mesh": [["C to 1 Rh (×4)", 0.0], ["C to 1 Rh (×2)", 0.5], ["C to 1 Rh (×3); C to 1 Al", 0.5]], "structure_Å": "C1 0.00 0.00 2.00; H2 -0.39 0.96 2.35; C3 -0.86 -1.22 2.00; H4 -1.90 -1.17 2.35; C5 -0.03 -2.37 2.16; H6 -0.41 -3.29 2.60; C7 1.36 -1.88 2.55; H8 1.44 -1.93 3.66; H9 2.22 -2.48 2.18; C10 1.36 -0.40 2.16; H11 2.10 0.27 2.60; Rh(s) 1.02 0.13 0.00; Rh(s) -0.65 -2.22 0.00"}, "run_times": ["a search for a fragment's poses with the learned potential PET-MAD (75 atoms): 215 s on 16 vCPUs (Intel Xeon).", "relaxations with a learned potential, and not DFT (75 atoms): 24 s on one shared H100.", "rev-vdW-DF2 relaxation of a slab, 4 runs (64 to 75 atoms): 21 to 77 s each on 16 vCPUs (AMD EPYC).", "rev-vdW-DF2 single point on a slab, with a search for lower electronic states, 3 runs (64 to 75 atoms): 12 to 139 s each on 16 vCPUs (AMD EPYC).", "r²SCAN+rVV10 single point on a slab, with a search for lower electronic states, 2 runs (64 to 75 atoms): 55 to 88 s each on 16 vCPUs (AMD EPYC).", "optB88-vdW single point on a slab, with a search for lower electronic states, 2 runs (64 to 75 atoms): 19 to 52 s each on 16 vCPUs (AMD EPYC).", "RPBE single point on a slab, with a search for lower electronic states, 2 runs (64 to 75 atoms): 16 to 20 s each on 16 vCPUs (AMD EPYC).", "rev-vdW-DF2 force constants of an adsorbate by finite differences in the DFT code, 2 runs (75 atoms): 657 to 662 s each on 16 vCPUs (AMD EPYC, Intel Xeon)."]}